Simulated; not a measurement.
{"series": "Guests making the same hops into vacancies of amorphous Ti₃₈B₂₅N₃₇: hop 1, between sites of Ti", "what_changes": "the guest", "about": "These values are gathered from the members' own records, and the series may have further members that aren't given here. A pair of members is compared in the methods that have both. The methods disagree on it if two put it in opposite orders, each by more than any stated margin, and it's otherwise too close to tell if one is within that margin. Signs are counted likewise. A percentage is null where the mean size is within the margin. Agreement between methods doesn't show that they're right.", "quantities": [{"quantity": "the energy of putting the guest on that site, against both elements, in eV", "methods_and_checks": ["Plane-wave PAW DFT, on paths that a learned potential proposed, in cells of 100 to 120 atoms that learned potentials quenched. The other methods are single points on them, and PBEsol's and RPBE's are scaled to their own volumes. This sort of host hasn't been checked. In metallic glasses, changes between guests in the main method's mean activation over the host's own atom missed those in measured activation energies of diffusion by 105% of their size. Sites differ, and one guest's barriers in one host scatter by a median 60% of their mean."], "members": [{"member": "Li", "r²SCAN": 1.75, "PBEsol": 1.95, "RPBE": 1.6}, {"member": "Be", "r²SCAN": 2.21, "PBEsol": 2.27, "RPBE": 2.05}, {"member": "B", "r²SCAN": 3.22, "PBEsol": 3.13, "RPBE": 2.98}, {"member": "Na", "r²SCAN": 3.1, "PBEsol": 3.37, "RPBE": 3.06}, {"member": "Mg", "r²SCAN": 1.83, "PBEsol": 1.96, "RPBE": 1.75}, {"member": "Al", "r²SCAN": 1.78, "PBEsol": 1.75, "RPBE": 1.69}, {"member": "Si", "r²SCAN": 2.96, "PBEsol": 2.57, "RPBE": 2.79}, {"member": "P", "note": "With no vacancy beside it, the guest slid 1.3 Å off the site.", "r²SCAN": 3.08, "PBEsol": 3.03, "RPBE": 2.87}, {"member": "K", "note": "With no vacancy beside it, the guest slid 1.8 Å off the site.", "r²SCAN": 3.08, "PBEsol": 2.87, "RPBE": 3.15}, {"member": "V", "r²SCAN": 0.9, "PBEsol": 0.79, "RPBE": 0.81}, {"member": "Cr"}, {"member": "Mn"}, {"member": "Fe"}, {"member": "Co"}, {"member": "Ni"}, {"member": "Cu", "r²SCAN": 2.89, "PBEsol": 3.02, "RPBE": 2.71}, {"member": "Zn", "r²SCAN": 2.8, "PBEsol": 2.88, "RPBE": 2.68}, {"member": "Ga", "r²SCAN": 2.93, "PBEsol": 2.84, "RPBE": 2.79}, {"member": "Ge", "r²SCAN": 3.68, "PBEsol": 3.39, "RPBE": 3.42}, {"member": "Y", "r²SCAN": 1.36, "PBEsol": 1.28, "RPBE": 1.23}, {"member": "Zr", "r²SCAN": 0.35, "PBEsol": 0.35, "RPBE": 0.28}, {"member": "Nb", "r²SCAN": 0.82, "PBEsol": 0.75, "RPBE": 0.71}, {"member": "Mo", "r²SCAN": 1.79, "PBEsol": 1.52, "RPBE": 1.57}, {"member": "Ru", "r²SCAN": 2.34, "PBEsol": 2.28, "RPBE": 2.11}, {"member": "Rh", "r²SCAN": 1.96, "PBEsol": 2.3, "RPBE": 1.88}, {"member": "Pd", "r²SCAN": 2.27, "PBEsol": 2.49, "RPBE": 2.14}, {"member": "Ag", "r²SCAN": 3.54, "PBEsol": 3.58, "RPBE": 3.37}, {"member": "In", "r²SCAN": 3.57, "PBEsol": 3.55, "RPBE": 3.59}, {"member": "Sn", "r²SCAN": 3.94, "PBEsol": 3.76, "RPBE": 3.8}, {"member": "Sb", "r²SCAN": 4.55, "PBEsol": 4.32, "RPBE": 4.25}, {"member": "La", "r²SCAN": 1.93, "PBEsol": 1.56, "RPBE": 1.6}, {"member": "Hf", "r²SCAN": 0.28, "PBEsol": 0.31, "RPBE": 0.28}, {"member": "Ta", "r²SCAN": 0.81, "RPBE": 0.71}, {"member": "W", "r²SCAN": 2.03, "PBEsol": 1.71, "RPBE": 1.78}, {"member": "Re", "r²SCAN": 2.48, "PBEsol": 2.15, "RPBE": 2.25}, {"member": "Ir", "PBEsol": 2.62, "RPBE": 2.48}, {"member": "Pt", "r²SCAN": 1.89, "PBEsol": 2.26, "RPBE": 1.84}, {"member": "Au", "r²SCAN": 3.15, "PBEsol": 3.26, "RPBE": 3.0}, {"member": "Bi", "r²SCAN": 5.23, "PBEsol": 4.94, "RPBE": 4.91}]}, {"quantity": "the guest's binding to the vacancy, positive where they attract, in eV", "methods_and_checks": ["Plane-wave PAW DFT, on paths that a learned potential proposed, in cells of 100 to 120 atoms that learned potentials quenched. The other methods are single points on them, and PBEsol's and RPBE's are scaled to their own volumes. This sort of host hasn't been checked. In metallic glasses, changes between guests in the main method's mean activation over the host's own atom missed those in measured activation energies of diffusion by 105% of their size. Sites differ, and one guest's barriers in one host scatter by a median 60% of their mean."], "members": [{"member": "Li", "note": "Its record lists a doubt.", "r²SCAN": -0.02, "PBEsol": -0.12, "RPBE": -0.05}, {"member": "Be", "note": "The guest's places with and without the vacancy are 1.3 Å apart, so the difference between two sites might count as binding."}, {"member": "B", "note": "The guest's places with and without the vacancy are 2.0 Å apart, so the difference between two sites would count as binding."}, {"member": "Na", "note": "Its record lists a doubt.", "r²SCAN": 0.08, "PBEsol": -0.02, "RPBE": 0.06}, {"member": "Mg", "note": "Its record lists a doubt.", "r²SCAN": 0.19, "PBEsol": 0.11, "RPBE": 0.17}, {"member": "Al", "r²SCAN": 0.14, "PBEsol": 0.12}, {"member": "Si", "r²SCAN": 0.19, "PBEsol": 0.2, "RPBE": 0.31}, {"member": "P", "note": "The guest's places with and without the vacancy are 1.4 Å apart, so the difference between two sites might count as binding."}, {"member": "K", "note": "Beside the vacancy the guest led to an arrangement that is lower for the host's own atom too, and that gain would count as binding."}, {"member": "V", "r²SCAN": -0.13, "PBEsol": -0.24, "RPBE": -0.19}, {"member": "Cr"}, {"member": "Mn"}, {"member": "Fe"}, {"member": "Co"}, {"member": "Ni"}, {"member": "Cu", "r²SCAN": 0.2, "PBEsol": 0.08, "RPBE": 0.15}, {"member": "Zn", "r²SCAN": 0.22, "PBEsol": 0.08, "RPBE": 0.15}, {"member": "Ga", "note": "Its record lists a doubt.", "PBEsol": 0.07, "RPBE": 0.12}, {"member": "Ge", "r²SCAN": 0.03, "PBEsol": -0.03, "RPBE": 0.0}, {"member": "Y", "note": "Beside the vacancy the guest led to an arrangement that is lower for the host's own atom too, and that gain would count as binding."}, {"member": "Zr", "r²SCAN": 0.29, "PBEsol": 0.25, "RPBE": 0.24}, {"member": "Nb", "r²SCAN": 0.04, "PBEsol": 0.01, "RPBE": 0.02}, {"member": "Mo", "r²SCAN": 0.04, "PBEsol": -0.05, "RPBE": 0.0}, {"member": "Ru", "r²SCAN": 0.05, "PBEsol": -0.01, "RPBE": 0.01}, {"member": "Rh", "r²SCAN": -0.44, "PBEsol": -0.1, "RPBE": -0.29}, {"member": "Pd", "r²SCAN": 0.16, "PBEsol": 0.08, "RPBE": 0.12}, {"member": "Ag", "r²SCAN": 0.25, "PBEsol": 0.09, "RPBE": 0.21}, {"member": "In", "note": "The guest's places with and without the vacancy are 1.1 Å apart, so the difference between two sites might count as binding."}, {"member": "Sn", "note": "Its record lists a doubt.", "r²SCAN": 0.27, "PBEsol": 0.14, "RPBE": 0.14}, {"member": "Sb", "note": "Its record lists a doubt.", "r²SCAN": 0.57, "PBEsol": 0.22, "RPBE": 0.45}, {"member": "La", "note": "The guest's places with and without the vacancy are 2.6 Å apart, so the difference between two sites would count as binding."}, {"member": "Hf", "r²SCAN": 0.3, "PBEsol": 0.29, "RPBE": 0.27}, {"member": "Ta", "r²SCAN": 0.09, "PBEsol": 0.07, "RPBE": 0.07}, {"member": "W", "r²SCAN": 0.07, "PBEsol": 0.01, "RPBE": 0.04}, {"member": "Re", "r²SCAN": 0.16, "PBEsol": 0.07, "RPBE": 0.13}, {"member": "Ir", "PBEsol": 0.16, "RPBE": 0.42}, {"member": "Pt", "r²SCAN": 0.23, "PBEsol": 0.16, "RPBE": 0.17}, {"member": "Au", "r²SCAN": 0.38, "PBEsol": 0.22, "RPBE": 0.33}, {"member": "Bi", "note": "Beside the vacancy the guest led to an arrangement that is lower for the host's own atom too, and that gain would count as binding."}]}, {"quantity": "the hop's barrier, in eV", "methods_and_checks": ["Plane-wave PAW DFT, on paths that a learned potential proposed, in cells of 100 to 120 atoms that learned potentials quenched. The other methods are single points on them, and PBEsol's and RPBE's are scaled to their own volumes. This sort of host hasn't been checked. In metallic glasses, changes between guests in the main method's mean activation over the host's own atom missed those in measured activation energies of diffusion by 105% of their size. Sites differ, and one guest's barriers in one host scatter by a median 60% of their mean."], "members": [{"member": "Li", "note": "Its record lists a doubt.", "PBEsol": 0.08, "RPBE": 0.05}, {"member": "Be", "r²SCAN": 0.45, "PBEsol": 0.52}, {"member": "B", "note": "Its record lists a doubt.", "r²SCAN": 0.38, "PBEsol": 0.65, "RPBE": 0.35}, {"member": "Na", "note": "Its record lists a doubt.", "r²SCAN": 0.14, "PBEsol": 0.06, "RPBE": 0.15}, {"member": "Mg", "note": "Its record lists a doubt.", "r²SCAN": 0.12, "PBEsol": 0.06, "RPBE": 0.16}, {"member": "Al", "r²SCAN": 1.06, "PBEsol": 1.06, "RPBE": 1.01}, {"member": "Si", "r²SCAN": 1.4, "PBEsol": 1.42, "RPBE": 1.34}, {"member": "P", "note": "Its record lists a doubt.", "r²SCAN": 1.82, "PBEsol": 1.21, "RPBE": 1.57}, {"member": "K", "note": "Its record lists a doubt.", "r²SCAN": 0.2, "PBEsol": 0.15}, {"member": "Ti", "r²SCAN": 1.59, "PBEsol": 1.57, "RPBE": 1.51}, {"member": "V", "r²SCAN": 1.62, "PBEsol": 1.91, "RPBE": 1.6}, {"member": "Cr"}, {"member": "Mn"}, {"member": "Fe"}, {"member": "Co"}, {"member": "Ni"}, {"member": "Cu", "note": "From both sites the guest relaxed to within 1 Å of one place, so it makes no hop between them."}, {"member": "Zn", "note": "From both sites the guest relaxed to within 1 Å of one place, so it makes no hop between them."}, {"member": "Ga", "note": "Its record lists a doubt.", "PBEsol": 1.16, "RPBE": 1.2}, {"member": "Ge", "r²SCAN": 0.8, "PBEsol": 0.8, "RPBE": 0.54}, {"member": "Y", "note": "Its record lists a doubt.", "r²SCAN": 0.21, "PBEsol": 0.25, "RPBE": 0.27}, {"member": "Zr", "r²SCAN": 1.02, "PBEsol": 1.01, "RPBE": 1.02}, {"member": "Nb", "r²SCAN": 1.94, "PBEsol": 1.87, "RPBE": 1.88}, {"member": "Mo", "r²SCAN": 2.1, "PBEsol": 2.23, "RPBE": 1.89}, {"member": "Ru", "r²SCAN": 1.86, "PBEsol": 1.97, "RPBE": 1.71}, {"member": "Rh", "r²SCAN": 1.54, "PBEsol": 1.44, "RPBE": 1.52}, {"member": "Pd", "note": "From both sites the guest relaxed to within 1 Å of one place, so it makes no hop between them."}, {"member": "Ag", "note": "From both sites the guest relaxed to within 1 Å of one place, so it makes no hop between them."}, {"member": "In", "note": "Its record lists a doubt.", "r²SCAN": 1.65, "PBEsol": 1.88, "RPBE": 1.76}, {"member": "Sn", "note": "Its record lists a doubt.", "r²SCAN": 0.15, "PBEsol": 0.08, "RPBE": 0.14}, {"member": "Sb", "note": "Its record lists a doubt.", "r²SCAN": 1.33, "PBEsol": 1.0, "RPBE": 1.0}, {"member": "La", "note": "From both sites the guest relaxed to within 1 Å of one place, so it makes no hop between them."}, {"member": "Hf", "r²SCAN": 1.26, "PBEsol": 1.21, "RPBE": 1.21}, {"member": "Ta", "r²SCAN": 2.12, "PBEsol": 2.03, "RPBE": 2.03}, {"member": "W", "r²SCAN": 2.38, "PBEsol": 2.46, "RPBE": 2.15}, {"member": "Re", "r²SCAN": 2.4, "PBEsol": 2.56, "RPBE": 2.19}, {"member": "Ir", "r²SCAN": 2.49, "PBEsol": 1.93, "RPBE": 2.11}, {"member": "Pt", "note": "From both sites the guest relaxed to within 1 Å of one place, so it makes no hop between them."}, {"member": "Au", "note": "From both sites the guest relaxed to within 1 Å of one place, so it makes no hop between them."}, {"member": "Bi", "note": "Its record lists a doubt.", "r²SCAN": 1.19, "PBEsol": 1.39, "RPBE": 1.09}]}, {"quantity": "the energy of forming the vacancy beside the guest and making the hop, over that for the host's own atom, in eV", "methods_and_checks": ["Plane-wave PAW DFT, on paths that a learned potential proposed, in cells of 100 to 120 atoms that learned potentials quenched. The other methods are single points on them, and PBEsol's and RPBE's are scaled to their own volumes. This sort of host hasn't been checked. In metallic glasses, changes between guests in the main method's mean activation over the host's own atom missed those in measured activation energies of diffusion by 105% of their size. Sites differ, and one guest's barriers in one host scatter by a median 60% of their mean."], "members": [{"member": "Li", "note": "Its record lists a doubt.", "r²SCAN": -1.38, "PBEsol": -1.37, "RPBE": -1.4}, {"member": "Be", "note": "The guest's places with and without the vacancy are 1.3 Å apart, so the difference between two sites might count as binding."}, {"member": "B", "note": "The guest's places with and without the vacancy are 2.0 Å apart, so the difference between two sites would count as binding."}, {"member": "Na", "note": "Its record lists a doubt.", "r²SCAN": -1.52, "PBEsol": -1.48, "RPBE": -1.42}, {"member": "Mg", "note": "Its record lists a doubt.", "r²SCAN": -1.66, "PBEsol": -1.62, "RPBE": -1.51}, {"member": "Al", "r²SCAN": -0.66, "PBEsol": -0.63, "RPBE": -0.67}, {"member": "Si", "r²SCAN": -0.38, "PBEsol": -0.34, "RPBE": -0.48}, {"member": "P", "note": "The guest's places with and without the vacancy are 1.4 Å apart, so the difference between two sites might count as binding."}, {"member": "K", "note": "Beside the vacancy the guest led to an arrangement that is lower for the host's own atom too, and that gain would count as binding."}, {"member": "V", "r²SCAN": 0.16, "PBEsol": 0.58, "RPBE": 0.29}, {"member": "Cr"}, {"member": "Mn"}, {"member": "Fe"}, {"member": "Co"}, {"member": "Ni"}, {"member": "Cu", "note": "From both sites the guest relaxed to within 1 Å of one place, so it makes no hop between them."}, {"member": "Zn", "note": "From both sites the guest relaxed to within 1 Å of one place, so it makes no hop between them."}, {"member": "Ga", "note": "Its record lists a doubt.", "PBEsol": -0.49, "RPBE": -0.42}, {"member": "Ge", "r²SCAN": -0.83, "PBEsol": -0.74, "RPBE": -0.96}, {"member": "Y", "note": "Beside the vacancy the guest led to an arrangement that is lower for the host's own atom too, and that gain would count as binding."}, {"member": "Zr", "r²SCAN": -0.85, "PBEsol": -0.81, "RPBE": -0.73}, {"member": "Nb", "r²SCAN": 0.31, "PBEsol": 0.29, "RPBE": 0.35}, {"member": "Mo", "r²SCAN": 0.48, "PBEsol": 0.71, "RPBE": 0.39}, {"member": "Ru", "r²SCAN": 0.22, "PBEsol": 0.41, "RPBE": 0.19}, {"member": "Rh", "r²SCAN": 0.39, "PBEsol": -0.03, "RPBE": 0.31}, {"member": "Pd", "note": "From both sites the guest relaxed to within 1 Å of one place, so it makes no hop between them."}, {"member": "Ag", "note": "From both sites the guest relaxed to within 1 Å of one place, so it makes no hop between them."}, {"member": "In", "note": "The guest's places with and without the vacancy are 1.1 Å apart, so the difference between two sites might count as binding."}, {"member": "Sn", "note": "Its record lists a doubt.", "r²SCAN": -1.71, "PBEsol": -1.63, "RPBE": -1.5}, {"member": "Sb", "note": "Its record lists a doubt.", "r²SCAN": -0.84, "PBEsol": -0.79, "RPBE": -0.96}, {"member": "La", "note": "From both sites the guest relaxed to within 1 Å of one place, so it makes no hop between them."}, {"member": "Hf", "r²SCAN": -0.63, "PBEsol": -0.64, "RPBE": -0.56}, {"member": "Ta", "r²SCAN": 0.44, "PBEsol": 0.39, "RPBE": 0.45}, {"member": "W", "PBEsol": 0.89, "RPBE": 0.6}, {"member": "Re", "r²SCAN": 0.65, "PBEsol": 0.93, "RPBE": 0.55}, {"member": "Ir", "PBEsol": 0.2}, {"member": "Pt", "note": "From both sites the guest relaxed to within 1 Å of one place, so it makes no hop between them."}, {"member": "Au", "note": "From both sites the guest relaxed to within 1 Å of one place, so it makes no hop between them."}, {"member": "Bi", "note": "Beside the vacancy the guest led to an arrangement that is lower for the host's own atom too, and that gain would count as binding."}]}]}